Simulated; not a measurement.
{"formula": "Zr4Al11Ge", "space_group": "Pmmm", "property": "orbital make-up of the electronic states", "method": {"name": "r²SCAN, with Löwdin's projections of the states", "program": "our DFT code", "known_error": "In our tests on 61 crystals, our DFT code and VASP agreed within 0.05 eV on a centre and 1 point on a share nine times in ten, but another choice of orbitals often changes a share by 10 to 60% of itself, and typically moves a centre by 0.1 eV, or by 0.3 for an early metal's d and 0.7 for a metal's p."}, "notes": ["Our DFT code projects the states on free atoms' orbitals, made orthogonal by Löwdin's method, and our own script averages over energy, so counts and shares are approximate.", "A shell's centre is the mean energy of the middle 80% of its filled states, over all its element's atoms, and its marks are the means around their 10% and 90% points. Its count includes its share of the bonds, so a formally empty shell has one too.", "Energies are from the Fermi level, and states are counted down to −17 eV. A shell may have gaps between its marks, so its centre is a mean and needn't be a level. Weight in a distant band can pull a mark far out, and the centre too.", "Densities of states are of both spins, and are converged to about 5%, except beside narrow peaks and in dips. Those at the Fermi level are averaged over about 0.1 eV, so beside a steep edge they take in its tail.", "The rest of the states lies in shells that aren't named, such as most elements' outer s, or in no orbital, as between the atoms. Most metals' empty p shells aren't projected on, so their neighbours' counts and shares take in part of that weight."], "structure": {"cell": {"a": 3.976, "b": 4.016, "c": 17.219}, "sites": [["Zr", "2q", 0, 0, 0.1198], ["Zr", "2t", 0.5, 0.5, 0.3831], ["Al", "1b", 0.5, 0, 0], ["Al", "1d", 0.5, 0, 0.5], ["Al", "1e", 0, 0.5, 0], ["Al", "2q", 0, 0, 0.3664], ["Al", "2r", 0, 0.5, 0.2488], ["Al", "2s", 0.5, 0, 0.2488], ["Al", "2t", 0.5, 0.5, 0.1238], ["Ge", "1g", 0, 0.5, 0.5]], "relaxed_in": "r²SCAN", "starting_structure": "a calculated one, made by putting other elements into a structure from the Materials Project or the Crystallography Open Database and relaxing it with the learned potential PET-OMat"}, "values": {"filled_shells": {"Zr 4d": {"electrons_per_atom": 3.5, "centre_eV": -2.53, "lower_mark_eV": -5.8, "upper_mark_eV": -0.6}, "Al 3p": {"electrons_per_atom": 2.1, "centre_eV": -3.85, "lower_mark_eV": -8.0, "upper_mark_eV": -1.3}, "Ge 4s": {"electrons_per_atom": 1.3, "centre_eV": -9.44, "lower_mark_eV": -11.3, "upper_mark_eV": -4.8}, "Ge 4p": {"electrons_per_atom": 2.8, "centre_eV": -4.07, "lower_mark_eV": -7.2, "upper_mark_eV": -1.5}}, "states_at_the_fermi_level_per_eV_per_atom": 0.29, "mean_states_per_eV_per_atom_in_ranges_from_the_fermi_level": {"−1.5 to 0 eV": 0.32, "−0.3 to 0 eV": 0.28, "0 to 0.3 eV": 0.31, "0 to 1.5 eV": 0.42}, "shares_at_the_fermi_level_percent": {"Zr 4d": 52, "Al 3p": 28, "Ge 4p": 5, "Ge 4s": 1, "the rest": 13}, "states_at_the_fermi_level_per_eV_per_atom_of_its_element": {"Zr 4d": 0.61, "Al 3p": 0.12, "Ge 4s": 0.047, "Ge 4p": 0.25}}, "ground_state": {"method": "r²SCAN", "program": "our DFT code", "energy_above_hull_meV_per_atom": 22, "magnetic_order": "none"}, "notes_on_the_results": {"notes": ["Within 1.5 eV of the Fermi level the density of states, per eV and atom and averaged over about 0.1 eV, is highest (0.64) at +1.20 eV. Within 1.5 eV of the Fermi level it is lowest (0.22) at −0.55 eV."]}, "run_times": {"this_property": ["Our DFT code, r²SCAN single point with density of states (16 atoms, 243 k-points, 1,088-point k-mesh for the density of states): 31 s on 16 vCPUs (AMD EPYC)."]}}